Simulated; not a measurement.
{"material": "amorphous InGaZnO₄", "defect": "B in place of Ga", "method": "These results are calculated by density functional theory, in the hybrid HSE06 unless a key names another functional. The film is modelled by 6 periodic cells, with no surface, which were chosen from 8 for a low energy and a wide gap. First the learned potential PET-MAD-S 1.6 quenched them from the melt at about 60 K/ps, with springs to keep hot anions from pairing. r²SCAN then aged each by keeping whichever of over 100 local disturbances lowered it, and r²SCAN+rVV10 relaxed it to zero stress. Plain r²SCAN then relaxed its atoms once more. Each site is a random Ga atom of a cell. The film only relaxes about the defect, and isn't melted or annealed with it, so an impurity that was there during growth may be bonded otherwise. Our plane-wave PAW DFT code relaxed each charge at fixed volume and spin, first in r²SCAN (500 eV) from distorted starts and from the neighbouring charges' structures, and then in HSE06 (450 eV) from the best of those, at the k-point (¼, ¼, ¼), with Γ too for the band edges. Spin–orbit coupling and zero-point motion are left out. Charged cells have Kumagai and Oba's correction, and vertical levels that of Gake et al., both in our own code, with the film's dielectric constants from perturbation theory in r²SCAN, at Γ in one to three of its cells.", "known_error": "In our tests, mostly on vacancies, H and main-group guests in oxides and nitrides, a site's thermodynamic level in HSE06 moved by 0.05 eV in VASP at the same structures (root mean square), by 0.2 in a cell four times as large, and by 0.2 with 60% more starts, which moved a mean of six sites by 0.1. Most hardly moved, and a few by 1 eV or more. Those starts moved HSE06's vertical levels by 0.4 eV, and formation energies in both HSE06 and r²SCAN by 0.2, apart from two sites in Si₃N₄. Where we compared them, HSE06's gaps of such cells lay from about 1.5 eV under measured ones (SiO₂ and AlN) to about 1 over (Nb₂O₅), so whether a level near an edge is in a real film's gap isn't settled.", "check_against_measurements": "In HSE06, eleven vertical levels in amorphous oxides were 0.9 eV from measured absorption, photoemission and detrapping energies (root mean square), which misses our bar of 0.6, though an absorption also has the attraction that these leave out. The error in a change was 1.2 eV, against 2.1 for predicting none. HSE06's thermodynamic levels in two silicate glasses failed against redox potentials in melts: under 80% of pairs were in order, and changes were worse than predicting none. A melt compensates each charge and these cells don't, and the errors follow the defect's charge, by about 1 eV for each unit.", "definitions": "A level is the Fermi level at which two relaxed charges are equal in energy, whatever barrier lies between them. A vertical level keeps the atoms of its first charge, and has no attraction between electron and hole. Each method's edges are its own highest filled and lowest empty levels of the same cell with nothing added. They can be tail states, and they and the film's own traps can lie on the miscoordinated atoms that a fast quench leaves. U is the level at which a charge gains an electron less that at which it loses one. It is given only at sites where every carrier is on or beside the defect, and the spin on the B changes in both steps with no bond between anions made or broken, so its mean needn't be the difference of the mean levels. A carrier counts as spread if under about half of it lies in a sphere of 15 atoms' volume. So small a cell can't hold a shallow, hydrogen-like state. A state with no unpaired electron is spin-restricted. Each method has its own state of each charge, which is the lowest that it found, except that one with a spread carrier has to be 0.7 eV lower to count, and one with a carrier trapped elsewhere 0.5 eV. Charges that weren't tried can be lower, as the film itself can trap further carriers. A bond is any contact within 0.45 Å of the covalent radii's sum that no third atom bridges at over 80°. Formation energies have the Fermi level at the method's own valence edge, and exchange atoms with α-rhombohedral B and α-Ga. They leave out what the glass itself gained, where undoing the defect shows a gain. If the B held all the change, its formal valence would be the charge plus 3. An atom's spin or share is that in its Voronoi cell.", "charges_tried": ["+1", "0", "−1"], "site": "3 of 6", "place_angstrom": [3.86, 1.04, 4.49], "bonds_of_the_Ga_that_was_there_in_r2scan": "O at 1.81, O at 1.84, O at 1.89, O at 1.98, O at 2.25 Å", "the_host_cells_atoms_by_number_of_bonds_in_r2scan": {"Ga": {"4": 9, "5": 6}, "In": {"5": 5, "6": 10}, "O": {"3": 24, "4": 36}, "Zn": {"4": 10, "5": 5}}, "structure_before_relaxing_made_from_the_r2scan_host": {"lattice_angstrom": [[11.193, -0.262, -0.136], [-0.263, 10.803, -0.078], [-0.131, -0.079, 10.673]], "positions_angstrom": {"Ga1": [0.13, 7.38, 0.63], "Ga2": [2.57, 9.74, 6.59], "Ga3": [5.54, 6.13, 0.78], "Ga4": [6.96, 1.76, 7.5], "Ga5": [9.32, 9.32, 11.38], "Ga6": [7.17, 3.53, 2.09], "Ga7": [4.3, 9.15, 3.38], "Ga8": [9.48, 0.46, 6.67], "Ga9": [1.56, 3.1, 3.45], "Ga10": [9.74, 8.74, 3.86], "Ga11": [3.21, 8.13, 0.65], "Ga12": [6.94, 7.1, 3.56], "Ga13": [5.36, 2.3, 10.32], "Ga14": [8.97, 8.47, 6.85], "In15": [2.09, 1.77, 6.79], "In16": [7.76, 2.2, 4.61], "In17": [4.68, 3.79, 7.03], "In18": [1.55, 6.71, 3.29], "In19": [4.29, 6.9, 5.77], "In20": [10.52, 3.91, 1.05], "In21": [4.56, 4.21, 3.6], "In22": [0.8, 10.43, 9.0], "In23": [10.08, 5.67, 8.34], "In24": [3.47, 1.12, 1.37], "In25": [7.38, 5.16, 6.05], "In26": [1.71, 4.87, 6.41], "In27": [4.36, 10.01, 8.98], "In28": [6.05, 9.75, 5.97], "In29": [10.47, 2.58, 8.89], "O30": [6.67, 5.79, 10.16], "O31": [5.87, 8.57, 9.52], "O32": [6.16, 5.68, 4.44], "O33": [0.9, 1.2, 2.87], "O34": [2.98, 0.22, 8.07], "O35": [9.38, 7.53, 10.98], "O36": [10.04, 7.03, 6.79], "O37": [8.85, 4.21, 4.88], "O38": [2.71, 8.86, 9.72], "O39": [5.22, -0.16, 4.45], "O40": [5.42, 5.82, 7.2], "O41": [2.51, 4.77, 2.8], "O42": [8.6, 4.72, 1.95], "O43": [3.66, 4.84, 5.39], "O44": [9.15, 9.92, 8.02], "O45": [8.77, 7.16, 3.83], "O46": [5.62, 4.69, 1.85], "O47": [3.22, 7.77, 4.12], "O48": [0.42, 6.83, 9.6], "O49": [-0.2, 3.56, 3.12], "O50": [3.35, 2.34, 3.22], "O51": [8.77, 1.85, 7.92], "O52": [-0.13, 6.12, 1.99], "O53": [9.45, 4.27, 9.84], "O54": [0.45, 5.91, 4.91], "O55": [8.03, 5.49, 7.95], "O56": [7.86, 10.2, 0.2], "O57": [9.86, 1.55, 5.19], "O58": [4.2, 8.91, 6.79], "O59": [9.37, 9.59, 5.44], "O60": [5.9, 2.95, 8.68], "O61": [3.92, 3.08, 0.32], "O62": [7.15, 2.77, 0.35], "O63": [11.04, 4.04, 7.35], "O64": [5.83, 8.32, 4.36], "O65": [7.58, 0.6, 5.98], "O66": [0.3, 1.29, 7.91], "O67": [6.65, 3.17, 6.26], "O68": [9.58, 9.92, 2.47], "O69": [3.78, 6.37, 0.36], "O70": [10.19, 1.86, 0.18], "O71": [6.25, 0.13, 8.1], "O72": [2.97, 10.47, 2.74], "O73": [1.63, 8.0, 1.54], "O74": [8.46, 1.89, 2.61], "O75": [1.28, 3.08, 5.32], "O76": [-0.26, 9.97, 10.75], "O77": [1.03, 9.05, 7.35], "O78": [1.89, 1.07, 10.51], "O79": [2.33, 6.77, 6.89], "O80": [4.07, 2.02, 6.03], "O81": [2.71, 3.54, 7.93], "O82": [0.37, 8.59, 4.12], "O83": [4.63, 8.82, 1.57], "O84": [7.16, 8.22, 7.02], "O85": [6.14, 2.79, 3.45], "O86": [6.78, 7.31, 1.72], "O87": [5.08, 0.62, 0.07], "O88": [1.14, 3.99, 0.0], "O89": [2.34, 0.1, 5.33], "Zn90": [9.83, 5.36, 3.58], "Zn91": [2.28, 2.82, 9.67], "Zn92": [7.39, 9.79, 8.87], "Zn93": [10.49, 3.36, 5.53], "Zn94": [0.44, 1.03, 1.0], "Zn95": [2.74, 4.76, 0.84], "Zn96": [8.29, 6.26, 0.84], "Zn97": [6.44, 6.92, 8.48], "Zn98": [6.34, 9.05, 0.74], "Zn99": [7.48, 4.16, 9.4], "Zn100": [1.2, 10.24, 3.52], "Zn101": [8.39, 1.27, 0.77], "Zn102": [10.22, 1.29, 3.25], "Zn103": [0.48, 7.66, 5.94], "Zn104": [1.86, 7.53, 8.55], "B105": [3.86, 1.04, 4.49]}}, "gap_in_hse06_ev": 2.7, "gap_in_r2scan_ev": 1.5, "levels": [{"charges": "+1/0", "above_valence_edge_in_hse06_ev": 0.46, "below_conduction_edge_in_hse06_ev": 2.24, "above_valence_edge_in_r2scan_ev": -0.29, "notes_on_hse06": ["Here the spin changes on the atoms beside the B, and hardly on the B itself."]}, {"charges": "0/−1", "above_valence_edge_in_hse06_ev": null, "below_conduction_edge_in_hse06_ev": null, "notes_on_hse06": ["Here there is no value, as a carrier is spread over the cell at charge −1."]}], "vertical_levels": [{"from_charge": "+1", "to_charge": "0", "above_valence_edge_in_hse06_ev": 2.22, "below_conduction_edge_in_hse06_ev": 0.48}], "states_in_hse06": [{"charge": "+1", "unpaired_electrons": 1, "carriers": "on or beside the defect", "lowest_of_the_charges_tried_at_fermi_levels": "below 0.46 eV", "formation_energy_in_r2scan_ev": -1.05, "correction_included_in_hse06_ev": -0.01, "bonds_of_the_added_B": "O at 1.36, O at 1.36, O at 1.36 Å", "atoms_with_most_spin": [{"atom": "O39", "spin": 0.68, "from_the_added_atom_angstrom": 1.4, "bonds": "B at 1.36, In at 2.36 Å"}, {"atom": "O80", "spin": 0.28, "from_the_added_atom_angstrom": 1.4, "bonds": "B at 1.36, In at 2.23, In at 2.27 Å"}], "other_minima": [{"uncorrected_energy_over_this_in_hse06_ev": -0.18, "unpaired_electrons": 1, "carriers": "some trapped elsewhere in the film"}], "unpaired_electrons_tried_in_either_method": [1], "starts": {"HSE06": 5, "r²SCAN": 15}, "largest_force_ev_per_angstrom": 0.019, "relaxed_positions_of_atoms_that_moved_over_0.15_angstrom": {"Ga3": [5.46, 6.33, 0.84], "Ga6": [7.17, 3.67, 2.15], "Ga7": [4.3, 8.77, 3.11], "Ga9": [1.62, 2.95, 3.42], "Ga10": [9.94, 8.87, 3.87], "Ga11": [3.1, 7.88, 0.43], "Ga12": [7.01, 7.44, 3.63], "In15": [2.03, 1.67, 6.67], "In21": [4.54, 4.37, 3.59], "In24": [3.46, 1.03, 1.49], "O32": [6.12, 6.16, 4.62], "O33": [1.52, 1.23, 2.54], "O35": [9.45, 7.6, 11.19], "O39": [5.05, 0.51, 4.67], "O41": [2.5, 4.55, 2.76], "O45": [8.85, 7.36, 3.85], "O46": [5.61, 4.89, 1.92], "O47": [3.42, 7.37, 3.93], "O49": [-0.18, 3.23, 3.02], "O50": [3.7, 2.21, 3.51], "O52": [-0.08, 5.98, 1.98], "O58": [4.2, 8.88, 6.49], "O59": [9.51, 9.67, 5.45], "O61": [3.9, 2.97, 0.45], "O64": [5.94, 8.94, 3.97], "O68": [9.84, 10.12, 2.5], "O69": [3.69, 6.15, 0.14], "O72": [3.23, 10.14, 2.62], "O74": [8.32, 1.92, 2.68], "O78": [2.04, 0.93, 10.42], "O81": [2.74, 3.37, 7.85], "O82": [0.52, 8.55, 4.08], "O83": [4.67, 8.24, 1.33], "O84": [7.12, 8.16, 6.73], "O85": [6.25, 3.18, 3.65], "O86": [6.93, 7.42, 1.78], "O88": [1.1, 3.8, -0.1], "O89": [2.15, 0.05, 5.37], "Zn90": [9.74, 5.53, 3.59], "Zn91": [2.36, 2.67, 9.63], "Zn94": [0.53, 1.13, 0.87], "Zn95": [2.7, 4.61, 0.77], "Zn100": [1.5, 10.24, 3.51], "B105": [4.25, 1.61, 4.61]}}, {"charge": "0", "unpaired_electrons": 0, "lowest_of_the_charges_tried_at_fermi_levels": "above 0.46 eV", "formation_energy_in_r2scan_ev": -1.34, "bonds_of_the_added_B": "O at 1.37, O at 1.38, O at 1.42 Å", "unpaired_electrons_tried_in_either_method": [0], "starts": {"HSE06": 2, "r²SCAN": 12}, "largest_force_ev_per_angstrom": 0.013, "relaxed_positions_of_atoms_that_moved_over_0.15_angstrom": {"Ga8": [9.33, 0.4, 6.55], "Ga12": [6.92, 7.36, 3.57], "Ga14": [8.87, 8.44, 6.75], "In22": [0.96, 10.42, 9.03], "In24": [3.55, 1.05, 1.49], "O32": [6.08, 6.06, 4.58], "O33": [1.01, 1.34, 2.82], "O39": [4.79, 0.07, 4.51], "O41": [2.5, 4.53, 2.8], "O44": [9.04, 9.9, 7.89], "O50": [3.69, 2.0, 3.46], "O64": [5.99, 8.86, 4.03], "O66": [0.51, 1.38, 8.1], "O68": [9.74, 9.99, 2.45], "O72": [2.79, 10.14, 2.43], "O73": [1.61, 7.86, 1.51], "O78": [2.03, 1.0, 10.57], "O80": [4.14, 1.95, 5.81], "O81": [2.78, 3.4, 7.86], "O84": [7.06, 8.15, 6.8], "O85": [6.24, 2.99, 3.55], "O89": [2.07, 0.02, 5.45], "B105": [4.21, 1.31, 4.59]}}, {"charge": "−1", "unpaired_electrons": 1, "carriers": "some spread over the cell", "bonds_of_the_added_B": "O at 1.37, O at 1.37, O at 1.42 Å", "atoms_with_most_spin": [{"atom": "In29", "spin": 0.03, "from_the_added_atom_angstrom": 6.8, "bonds": "O at 2.08, O at 2.18, O at 2.20, O at 2.20, O at 2.21 Å"}], "unpaired_electrons_tried_in_either_method": [1], "starts": {"HSE06": 3, "r²SCAN": 11}, "largest_force_ev_per_angstrom": 0.028, "relaxed_positions_of_atoms_that_moved_over_0.15_angstrom": {"Ga7": [4.23, 9.27, 3.32], "Ga12": [6.91, 7.37, 3.57], "In15": [2.07, 1.66, 6.65], "O32": [6.08, 6.07, 4.57], "O33": [1.04, 1.32, 2.79], "O39": [4.8, 0.09, 4.47], "O41": [2.52, 4.56, 2.81], "O50": [3.67, 2.02, 3.45], "O64": [6.0, 8.89, 4.02], "O68": [9.73, 10.03, 2.46], "O72": [2.78, 10.13, 2.39], "O73": [1.61, 7.82, 1.52], "O77": [1.1, 8.92, 7.39], "O79": [2.5, 6.62, 7.06], "O80": [4.13, 1.94, 5.8], "O81": [2.76, 3.34, 7.85], "O84": [7.06, 8.16, 6.78], "O85": [6.25, 2.98, 3.57], "O89": [2.07, -0.01, 5.4], "Zn90": [9.72, 5.44, 3.5], "B105": [4.2, 1.32, 4.58]}}]}